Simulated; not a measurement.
{"formula": "YbZr2F11", "space_group": "Ibam", "property": "Bader charges", "method": {"name": "r²SCAN, with Bader's analysis of the density", "program": "our DFT code", "known_error": "In our tests on over 100 crystals, our DFT code's and VASP's mean charges of an element differed by 0.01 e in the median, and by about 0.3 e at most, in perchlorates, where our DFT code's match a calculation with all the electrons."}, "notes": ["A Bader charge is not an oxidation state: in a salt it's usually smaller, and in an alloy it also counts how the atoms share the space.", "Our own script averages the atoms' charges, and gives any maximum of the density on a bond between two like atoms of a non-metal or metalloid to those atoms.", "The values leave out spin–orbit coupling.", "The remaining notes are on the crystal's structure and ground state.", "r²SCAN binds trivalent Yb too weakly, by about 0.6 eV for each Yb atom beyond its usual error, and divalent YbCl₂ by 0.4, in our tests against measurement. It also puts Yb's filled 4f levels too high, which narrows the gap of a compound of divalent Yb or closes it.", "Beside the open 4f shell of trivalent Ce, Eu or Yb, the gap in r²SCAN usually opens at the 4f levels, and was 4 to 8 times too narrow in our tests on five oxides.", "With spin–orbit coupling a gap in r²SCAN is usually too narrow, so it needn't be nearer the real one than the gap without.", "r²SCAN can choose the wrong magnetic order, or give one to a crystal that really has none."], "caution": "The crystal's structure or ground state is in some doubt; see the notes after the results.", "values": {"mean_charges_e": {"Yb": 2.42, "Zr": 2.93, "F": -0.75}, "mean_basin_volumes_Å3": {"Yb": 11.7, "Zr": 9.7, "F": 14.4}}, "structure": {"cell": {"a": 7.73, "b": 9.874, "c": 10.501}, "sites": [["Yb", "4a", 0, 0, 0.25], ["Zr", "8j", 0.1383, 0.318, 0], ["F", "4d", 0.5, 0, 0], ["F", "8j", 0.1275, 0.7169, 0], ["F", "16k", 0.1014, 0.178, 0.1404], ["F", "16k", 0.2264, 0.0756, 0.3659]], "relaxed_in": "r²SCAN", "starting_structure": "a guess, made by putting other elements into another crystal's structure, and relaxing or resizing it with learned potentials"}, "ground_state": {"method": "r²SCAN", "program": "our DFT code", "energy_above_hull_meV_per_atom": 13, "magnetic_order": "ferromagnetic", "kind_of_order_is_decided_in_this_method": false}, "notes_on_the_results": {"notes": ["The basins leave out 6% of the cell, where the density is under 0.001 electrons per bohr³.", "The remaining notes are on the crystal's structure and ground state.", "The magnetic order is undecided, since the lowest states are too close to rank with confidence."]}, "run_times": {"this_property": ["Our DFT code, r²SCAN single point with Bader charges (28 atoms, 96 k-points, spin-polarised): 90 s on 16 vCPUs (Intel Xeon)."]}}